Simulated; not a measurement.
{"subject": "Diffusion of one Mg adatom on Rh(110)", "series": ["Adatoms on Rh(110), in which the adatom changes", "Mg adatoms on metals' fcc (110) faces, in which the substrate's metal changes"], "substrate": "The cell has Rh₈₄ and one adatom, in 10.69 × 11.34 Å at 90°, and is 23.5 Å high. It was cut from the fcc crystal (a = 3.780 Å in PBEsol), with close-packed rows along x, and its lowest 36 atoms are held. The clean slab was relaxed in each semilocal method, also from one random shake, which found nothing lower by over 0.02 eV. No other reconstruction was tried, whatever the real face does.", "method": {"PBEsol": "Plane-wave PAW in the DFT code, with a cutoff of 420 eV (the middle of a smooth one), 3 × 3 k-points centred on Γ, Gaussian smearing of 0.15 eV extrapolated to zero, and a dipole correction. Sites and saddles were run without spin, unless a test of each found a lower magnetic state. Each site and saddle is converged to 0.03 eV/Å on DFT's own forces, and each saddle's DFT curvature along its path is negative or nearly zero, unless a doubt says otherwise. Forces had an SCF tolerance of 1e-6 eV an atom, which is looser than the default. Each energy had the default, and the program's search for lower electronic states. In a magnetic slab that search keeps the order of the slab's moments.", "r²SCAN+rVV10": "Converged in the same way at its own lattice constant (+0.2%), with a cutoff of 450 eV. Its points began at PBEsol's, and it had no search of its own for other sites or paths.", "RPBE": "Converged in the same way at its own lattice constant (+1.9%), with a cutoff of 420 eV. Its points began at PBEsol's, and it had no search of its own for other sites or paths.", "search": "The learned potential PET-MAD-S v1.6.0, corrected to this case's 19 PBEsol points, proposed the structures. From 7 unlike places it found 1 site and traced 2 paths between sites, and 2 exchanges with one surface atom, of which DFT followed the lowest if it came within about 0.6 eV of the hops. Every energy here is DFT's, but which sites a saddle joins, and the stability of each point in other directions, rest on that corrected potential.", "left_out": "The energies have no zero-point or thermal part, and no spin–orbit coupling. The cell is neutral, and the surface has no defects but those named."}, "known_errors": ["Against 87 measured barriers on flat faces, mostly of metals, r²SCAN+rVV10's median error is 26% (0.08 eV), more often too high than too low, which misses our mark of 20%. Between cases that share an adatom or a substrate and differ by over 0.1 eV, it has the right order in 169 of 186 pairs, with a mean error of 47% of the mean difference. The measurements have errors too, and those of different laboratories sometimes differ severalfold. On the 67 that all three have, the median errors are 25% in r²SCAN+rVV10, 26% in PBEsol and 19% in RPBE.", "Against 26 measured adsorption energies of metal atoms, nearly all on metals, r²SCAN+rVV10's median error is 26% (0.53 eV; always guessing the measured median gives 15%), and it binds too strongly in 21. That misses our mark of 10%.", "A harder search from other starts, begun on another potential, was made for 24 random cases of this sort. It changed none of 31 barriers by over 0.03 eV, and 2 more had a value in only one of the searches. Rearranged structures are only met by chance, and it met one over 0.1 eV below the usual search's lowest in 1 of those cases. In one its lowest site was 1.6 eV (20%) higher.", "In 15 random cases on flat metals, two more layers with a finer k-mesh and more vacuum changed barriers by a mean of 0.01 eV (2% of their mean size) and at most 0.03 eV, and adsorption energies by a mean of 0.04 eV (1% or less of their mean size) and at most 0.14 eV. In 1 case the larger cell gave no barrier. In one more the two cells' lowest sites were unlike structures, 2.8 eV apart.", "In 11 random cases on flat metals, a wider cell changed barriers by a mean of 0.01 eV (3% of their mean size) and at most 0.07 eV, and adsorption energies by a mean of 0.04 eV (1% of their mean size) and at most 0.11 eV. In one more the two cells' lowest sites were unlike structures, 1.1 eV apart."], "meanings": "An adsorption energy is from the clean slab and the free atom, and is negative where the atom binds. A barrier for hopping is the highest saddle on the lowest route that was found from the adatom's lowest site to a copy of it, less that site's energy. A structure counts as rearranged, and not as a site, if an atom of the slab has left its place, or if the adatom lies over 2 Å below where it would touch the slab from above (by covalent radii). In an exchange the adatom takes a surface atom's place, and that atom becomes the adatom. Its barrier also counts from the lowest site.", "doubts": ["Some of these results are doubtful; see the notes after them."], "energies_eV": {"barrier for hopping, in the easiest direction": {"PBEsol": 0.248, "r²SCAN+rVV10": 0.199, "RPBE": 0.229}, "barrier for hopping, in any other direction": {"PBEsol": 1.179, "r²SCAN+rVV10": 1.139, "RPBE": 1.064}, "barrier for exchange with a surface atom": {"PBEsol": 0.93, "r²SCAN+rVV10": 0.718, "RPBE": 0.702}, "adsorption energy": {"PBEsol": -3.209, "r²SCAN+rVV10": -3.191, "RPBE": -2.541}}, "agreement_between_methods": ["The barrier for hopping spans 0.049 eV among these 3 methods, or 22% of their mean size.", "The adsorption energy spans 0.668 eV among these 3 methods, or 22% of their mean size.", "Of the easiest hop and exchange, the easiest hop is lower in PBEsol, r²SCAN+rVV10 and RPBE.", "They agree on the sign of each energy that more than one of them gives."], "rates_per_second": {"about": "At 25, 100, 250 and 400 °C, for crossing one copy of that saddle from the site that its barrier counts from, by transition-state theory with no tunnelling or recrossing. Every method takes PBEsol's prefactors, which treat the adatom alone, on a held slab, as a quantum harmonic oscillator. The prefactors haven't been checked against measurements, and an error of 0.1 eV in a barrier changes a rate 49-fold at 25 °C and 5.6-fold at 400 °C.", "hopping, in the easiest direction": {"prefactor": "2.6e12, 2.6e12, 2.7e12, 2.7e12 (from vibrations of 3.4, 6.1 and 7.7 THz at the site, and 7.4 and 8.1 THz across the saddle)", "PBEsol": "1.7e8, 1.2e9, 1.1e10, 3.7e10", "r²SCAN+rVV10": "1.1e9, 5.4e9, 3.2e10, 8.6e10", "RPBE": "3.5e8, 2.1e9, 1.7e10, 5.1e10", "fastest_over_slowest": "6.7, 4.6, 3, 2.3"}, "hopping, in any other direction": {"prefactor": "4.7e12, 4.7e12, 4.6e12, 4.6e12 (from vibrations of 3.4, 6.1 and 7.7 THz at the site, and 4.5 and 7.8 THz across the saddle)", "PBEsol": "5.6e-8, 5.6e-4, 2.0e1, 6.9e3", "r²SCAN+rVV10": "2.6e-7, 1.9e-3, 4.9e1, 1.4e4", "RPBE": "4.9e-6, 2.0e-2, 2.6e2, 5.0e4", "fastest_over_slowest": "88, 36, 13, 7.3"}, "exchange with a surface atom": {"prefactor": "2.6e12, 2.6e12, 2.7e12, 2.7e12 (assumed to be that for hopping in the easiest direction, so these rates may be tenfold off or more)", "PBEsol": "5.0e-4, 7.3e-1, 2.9e3, 2.9e5", "r²SCAN+rVV10": "1.9e0, 5.3e2, 3.2e5, 1.1e7", "RPBE": "3.6e0, 8.7e2, 4.6e5, 1.5e7", "fastest_over_slowest": "7.1e3, 1.2e3, 1.6e2, 51"}}, "routes_in_PBEsol": {"barrier for hopping, in the easiest direction": "The route runs along the close-packed rows. On the corrected potential the route has 1 move, of 2.7 Å, and advances by (-2.7, 0.0) Å.", "barrier for hopping, in any other direction": "The route runs across the close-packed rows. On the corrected potential the route has 1 move, of 3.8 Å, and advances by (0.0, -3.8) Å.", "barrier for exchange with a surface atom": "On the corrected potential the Rh atom that is pushed out ends 4.8 Å from where the adatom was, across the close-packed rows."}, "sites_and_saddles_in_PBEsol": {"lowest site": {"place": "a hollow of the trough", "nearest_neighbours_A": "1 Rh at 2.64, 3 Rh at 2.72, 1 Rh at 2.73", "height_over_the_clean_slab's_outermost_atom_A": 1.41, "most_displaced_atom_of_the_slab": "Rh, by 0.04 Å", "adatom's_Bader_charge_e": 1.31, "adatom's_Hirshfeld_moment_muB": 0.0, "change_in_the_work_function_eV": -0.38, "atoms_around_the_adatom_A": "Mg 0.00 0.00 0.00; Rh 0.00 0.00 -2.64; Rh -1.35 -1.92 -1.38; Rh -1.35 1.92 -1.38; Rh 1.36 -1.91 -1.38; Rh 1.36 1.92 -1.38; Rh -2.67 0.00 -2.58; Rh 2.68 0.00 -2.58"}, "saddle of the hop in the easiest direction": {"energy_over_the_lowest_site_eV": 0.248, "place": "a long bridge, in the trough", "nearest_neighbours_A": "2 Rh at 2.49, 2 Rh at 2.91", "height_over_the_clean_slab's_outermost_atom_A": 1.44, "most_displaced_atom_of_the_slab": "Rh, by 0.14 Å", "adatom's_Bader_charge_e": 1.29, "adatom's_Hirshfeld_moment_muB": 0.0, "change_in_the_work_function_eV": -0.42, "adatom's_rough_share_of_the_motion_along_the_path": 0.98, "atoms_around_the_adatom_A": "Mg 0.00 0.00 0.00; Rh 0.00 -2.03 -1.44; Rh 0.00 2.03 -1.44; Rh -1.33 0.00 -2.59; Rh 1.33 0.00 -2.59; Rh -2.67 -1.91 -1.42; Rh -2.67 1.91 -1.42; Rh 2.67 1.91 -1.42; Rh 2.67 -1.91 -1.42"}, "saddle of the hop in another direction": {"energy_over_the_lowest_site_eV": 1.179, "place": "a short bridge, on a row", "nearest_neighbours_A": "2 Rh at 2.53", "height_over_the_clean_slab's_outermost_atom_A": 2.14, "most_displaced_atom_of_the_slab": "Rh, by 0.06 Å", "adatom's_Bader_charge_e": 1.01, "adatom's_Hirshfeld_moment_muB": 0.0, "change_in_the_work_function_eV": -0.68, "adatom's_rough_share_of_the_motion_along_the_path": 0.99, "atoms_around_the_adatom_A": "Mg 0.00 0.00 0.00; Rh -1.39 0.00 -2.11; Rh 1.39 0.00 -2.11; Rh 0.00 -1.87 -3.32; Rh 0.00 1.87 -3.32; Rh -1.34 -3.77 -2.13; Rh 1.34 -3.77 -2.13; Rh 1.34 3.77 -2.13; Rh -1.34 3.77 -2.13; Rh -4.02 0.00 -2.13; Rh 4.02 0.00 -2.13"}, "saddle of the exchange": {"energy_over_the_lowest_site_eV": 0.93, "nearest_neighbours_A": "1 Rh at 2.58, 1 Rh at 2.62, 1 Rh at 2.66, 1 Rh at 2.78, 1 Rh at 2.95, 1 Rh at 3.01", "height_over_the_clean_slab's_outermost_atom_A": 0.89, "most_displaced_atom_of_the_slab": "Rh, by 1.66 Å, with its neighbours 1 Rh at 2.45, 1 Rh at 2.57, 1 Mg at 2.58, 1 Rh at 2.63, 1 Rh at 2.74 Å", "adatom's_Bader_charge_e": 1.4, "adatom's_Hirshfeld_moment_muB": 0.0, "change_in_the_work_function_eV": -0.2, "adatom's_rough_share_of_the_motion_along_the_path": 0.26, "atoms_around_the_adatom_A": "Mg 0.00 0.00 0.00; Rh 0.38 -2.55 -0.05; Rh -1.30 0.74 -2.15; Rh 1.42 0.73 -2.13; Rh 0.06 2.63 -0.89; Rh -2.58 -1.14 -0.86; Rh 2.62 -1.21 -0.86; Rh 0.07 -1.15 -3.45; Rh -2.60 2.62 -0.88; Rh -1.24 -3.00 -2.07; Rh 2.73 2.62 -0.88; Rh 1.43 -3.06 -2.21"}, "end of the exchange": {"nearest_neighbours_A": "1 Rh at 2.73, 1 Rh at 2.74, 1 Rh at 2.75, 1 Rh at 2.77, 1 Rh at 2.79, 1 Rh at 2.81, 1 Rh at 2.82, 1 Rh at 2.91", "height_over_the_clean_slab's_outermost_atom_A": 0.35, "most_displaced_atom_of_the_slab": "Rh, by 2.84 Å, with its neighbours 1 Rh at 2.47, 1 Rh at 2.49, 1 Rh at 2.54, 1 Mg at 2.73, 1 Rh at 2.74 Å", "place": "in the place of the atom that it pushed out", "adatom's_Bader_charge_e": 1.48, "adatom's_Hirshfeld_moment_muB": 0.0, "change_in_the_work_function_eV": -0.17, "atoms_around_the_adatom_A": "Mg 0.00 0.00 0.00; Rh 1.71 -1.92 0.92; Rh -2.72 0.00 -0.36; Rh -1.29 1.87 -1.55; Rh -1.30 -1.87 -1.57; Rh 1.40 1.86 -1.55; Rh 2.79 -0.04 -0.31; Rh 1.38 -1.87 -1.60; Rh 0.05 0.00 -2.91; Rh 0.05 -3.72 -0.31; Rh 0.06 3.76 -0.36; Rh -2.62 0.00 -2.93; Rh 2.72 0.00 -2.93"}}, "clean_surface": {"work_function_eV": {"PBEsol": 4.78, "r²SCAN+rVV10": 4.71, "RPBE": 4.5}, "top_layer's_d_band_centre_from_the_Fermi_level_eV": {"PBEsol": {"Rh": -1.75}}, "largest_Hirshfeld_moment_of_an_atom_muB": {"PBEsol": 0.0, "r²SCAN+rVV10": 0.97, "RPBE": 0.0}}, "free_atom": {"moment_muB": {"PBEsol": 0.0, "r²SCAN+rVV10": 0.0, "RPBE": 0.0}}, "notes_on_the_results": {"doubts": ["The clean slab is magnetic in r²SCAN+rVV10 (up to 0.97 μB on an atom), but not in PBEsol and RPBE. That magnetism may be an error of the functional, which its values then carry."]}, "run_times": ["r²SCAN+rVV10 relaxation of a bulk metal in the DFT code (1 atoms): 9 s on 8 vCPUs (AMD EPYC).", "r²SCAN+rVV10 relaxation of a clean slab (84 atoms): 2,043 s on 16 vCPUs (AMD EPYC).", "PBEsol relaxation of a bulk metal in the DFT code (1 atoms): 8 s on 8 vCPUs (AMD EPYC).", "PBEsol relaxation of a clean slab, 2 runs (84 atoms): 88 to 456 s each on 16 vCPUs (AMD EPYC).", "search for sites and paths on the learned potential PET-MAD-S v1.6.0 (85 atoms): 143 s on 8 vCPUs (Intel Xeon).", "PBEsol single points that steer the search in the DFT code, 3 runs (85 atoms): 12 to 18 s each on one H100.", "search for sites and paths on the learned potential PET-MAD-S v1.6.0, corrected to the DFT points so far, 2 runs (85 atoms): 199 to 379 s each on 8 vCPUs (AMD EPYC, Intel Xeon).", "PBEsol points that settle a minimum, and its search for lower states, in the DFT code, 2 runs (85 atoms): 38 to 41 s each on one H100.", "PBEsol points that settle a saddle, and its search for lower states, in the DFT code, 3 runs (85 atoms): 37 to 41 s each on one H100.", "PBEsol single point of a clean slab, with the search for lower states, in the DFT code (84 atoms): 378 s on 16 vCPUs (AMD EPYC).", "PBEsol states of a free atom in the DFT code (1 atoms): 6 s on 8 vCPUs (AMD EPYC).", "PBEsol single points for the adatom's vibrations in the DFT code, 3 runs (85 atoms): 22 to 33 s each on one H100.", "r²SCAN+rVV10 single point of a clean slab, with the search for lower states, in the DFT code (84 atoms): 506 s on 16 vCPUs (AMD EPYC).", "r²SCAN+rVV10 states of a free atom in the DFT code (1 atoms): 36 s on 8 vCPUs (AMD EPYC).", "r²SCAN+rVV10 points that settle a minimum, and its search for lower states, in the DFT code (85 atoms): 76 s on one H100.", "r²SCAN+rVV10 points that settle a saddle, and its search for lower states, in the DFT code, 3 runs (85 atoms): 54 to 62 s each on one H100.", "RPBE relaxation of a bulk metal in the DFT code (1 atoms): 8 s on 8 vCPUs (AMD EPYC).", "RPBE relaxation of a clean slab, 2 runs (84 atoms): 84 to 387 s each on 16 vCPUs (AMD EPYC).", "RPBE single point of a clean slab, with the search for lower states, in the DFT code (84 atoms): 395 s on 16 vCPUs (AMD EPYC).", "RPBE states of a free atom in the DFT code (1 atoms): 7 s on 8 vCPUs (AMD EPYC).", "RPBE points that settle a minimum, and its search for lower states, in the DFT code (85 atoms): 35 s on one H100.", "RPBE points that settle a saddle, and its search for lower states, in the DFT code, 3 runs (85 atoms): 41 to 63 s each on one H100."]}